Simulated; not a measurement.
{"subject": "Segregation of N as an interstitial to the coincidence interface of Al3Sc(111) with Ta-terminated WC-type TaN(0001)", "series": ["Guests as interstitials at the coincidence interface of Al3Sc(111) with Ta-terminated WC-type TaN(0001), in which the guest changes", "N as an interstitial at the interfaces of Al3Sc (L12), in which the other material or the faces that meet changes"], "method": "Plane-wave PAW r²SCAN, at a cutoff of 510 eV, with no spin–orbit coupling, zero-point energy or entropy. The periodic cell has 156 sites and one guest for every 0.87 nm² of the interface, 10.0 Å from its images. Its size is fixed, and its second interface, whose atoms are held, is 14.3 Å away across the Al3Sc. The learned potential PET-MAD proposed forms at the interface from 57 starts. r²SCAN relaxed 6 of those forms, mostly the likeliest to be lowest. The perfect crystal, in a cell of 108 sites, was searched likewise. Throughout, the perfect crystal included, the guest is an added atom. It may prefer another sort of site, which isn't compared here. A guest beside a vacancy wasn't tried, and a large one may lie lower there. Nor was it tried on the sites of the TaN or inside that, where it may lie lower. Relaxations ran to 0.015 eV/Å, looser than the program's default, on 4 k-points with a Gaussian smearing of 0.25 eV. Each energy is a single point on 27 k-points, at a smearing of 0.15 eV, with a search for lower electronic states, extrapolated to no smearing. In those the program solves a few k-points and interpolates to the rest, which isn't its default, and the search's trials take a coarser mesh. The other cells' meshes are about as dense. The other methods are such single points on r²SCAN's lowest structures, scaled to their own volume of Al3Sc: PBEsol (480 eV, lengths × 0.9961) and RPBE (480 eV, lengths × 1.0128). Neighbours are an element's atoms up to 1.25 times as far as its nearest. A Bader charge is left out where the program warned that the basins are ill-defined. A segregation energy is a form's energy less that of the guest's lowest form in the perfect crystal, so a negative one means that the interface binds it. Whether the guest would dissolve or precipitate isn't tested.", "known_errors": "In our tests on 6 cases at interfaces, twice the area moved the lowest segregation energy by 0.04 eV on average (8% of the mean size, and at most 0.11 eV), and the change in the work of separation by 0.07 eV on average (8% of the mean size, and at most 0.18 eV). Harder searches on other potentials found a form over 0.05 eV lower, in the bulk or at the interface, in none of 20 random cases, and on the faces in 4 of 20. None of those tests had a compound wire or SiO2. An added guest in a conducting compound has many forms. ", "lab_check": "Too few measurements could be compared to pass or fail our segregation energies at interfaces. Against the only one, a loosely measured enthalpy at Al's interface with Al₂O₃, r²SCAN bound the guest too weakly, by 57% of the measured size.", "clean_interface": {"method": "r²SCAN", "surface_cells_of_wire_and_partner": [1, 4], "angle_between_their_shortest_lattice_vectors_deg": 0.0, "wire_strain_percent": 0, "partner_principal_strains_percent": [-1.6, -1.6], "wire_thickness_A": 14.3, "partner_thickness_A": 11.1, "wire_atoms_in_a_full_layer": 12, "wire_atoms_added_at_the_interface": 0, "wires_outer_layers": [{"atoms": 12, "spacing_from_the_partners_first_layer_A": 2.37}], "pairs_across_the_interface": {"Al-N": {"shortest_A": 3.78}, "Al-Ta": {"shortest_A": 2.82, "within_3.49_A": {"pairs_per_nm2": 31.1, "mean_A": 2.85}}, "Sc-N": {"shortest_A": 4.02}, "Sc-Ta": {"shortest_A": 3.06, "within_4.08_A": {"pairs_per_nm2": 10.4, "mean_A": 3.06}}}, "work_of_separation_J_m2": 4.36, "work_of_parting_one_layer_within_the_wire_J_m2": 2.73, "found_by": "learned potentials' searches over translations and the number of the wire's formula units, with the lowest forms relaxed in r²SCAN. The orientation and termination were chosen, and the interface was kept sharp."}, "in_the_perfect_crystal": [{"form": "interstitial", "r²SCAN": {"nearest_site_of_the_clean_cell_A": 2.04, "guest_to_neighbours_A": {"Al": [2.02, 2.02, 2.02, 2.02], "Sc": [2.16, 2.16]}, "guest_Voronoi_volume_A3": 8.8, "largest_move_of_the_host_A": 0.12, "guest_Bader_charge_e": -2.69}}, {"form": "interstitial", "r²SCAN": {"nearest_site_of_the_clean_cell_A": 1.68, "guest_to_neighbours_A": {"Al": [1.83, 1.83, 1.84], "Sc": [2.06]}, "guest_Voronoi_volume_A3": 10.4, "largest_move_of_the_host_A": 0.15, "guest_Bader_charge_e": -2.44, "above_the_lowest_eV": 0.7}}], "at_the_interface": [{"form": "interstitial, 0.2 Å from the plane", "such_places_per_nm2": 10.37, "r²SCAN": {"nearest_site_of_the_clean_cell_A": 1.88, "guest_to_neighbours_A": {"Al": [1.95, 1.95], "Sc": [2.1], "Ta": [2.15, 2.21, 2.21]}, "guest_Voronoi_volume_A3": 9.2, "largest_move_of_the_host_A": 0.08, "segregation_energy_eV": -0.4}}, {"form": "interstitial, 2.4 Å from the plane", "such_places_per_nm2": 10.37, "r²SCAN": {"nearest_site_of_the_clean_cell_A": 1.99, "guest_to_neighbours_A": {"Al": [2.05, 2.05, 2.07, 2.07], "Sc": [2.12, 2.14]}, "guest_Voronoi_volume_A3": 9.1, "largest_move_of_the_host_A": 0.16, "segregation_energy_eV": -0.01}}, {"form": "interstitial, 0.2 Å from the plane, towards the TaN", "such_places_per_nm2": 3.46, "r²SCAN": {"nearest_site_of_the_clean_cell_A": 1.57, "guest_to_neighbours_A": {"Sc": [1.89], "Ta": [1.97, 1.97, 1.97], "N": [2.51]}, "guest_Voronoi_volume_A3": 11.0, "largest_move_of_the_host_A": 0.32, "segregation_energy_eV": 0.09}}, {"form": "interstitial, 1.3 Å from the plane", "such_places_per_nm2": 10.37, "r²SCAN": {"nearest_site_of_the_clean_cell_A": 1.53, "guest_to_neighbours_A": {"Al": [1.8, 1.8], "Sc": [2.01, 2.45], "Ta": [2.39]}, "guest_Voronoi_volume_A3": 10.4, "largest_move_of_the_host_A": 0.28, "segregation_energy_eV": 0.32}}, {"form": "interstitial, 2.7 Å from the plane", "such_places_per_nm2": 10.37, "r²SCAN": {"nearest_site_of_the_clean_cell_A": 1.64, "guest_to_neighbours_A": {"Al": [1.82, 1.85, 1.91], "Sc": [2.09]}, "guest_Voronoi_volume_A3": 10.6, "largest_move_of_the_host_A": 0.21, "segregation_energy_eV": 0.4}}, {"form": "interstitial, on the plane", "such_places_per_nm2": 10.37, "r²SCAN": {"nearest_site_of_the_clean_cell_A": 1.21, "guest_to_neighbours_A": {"Al": [1.78], "Ta": [1.94, 2.08, 2.16]}, "guest_Voronoi_volume_A3": 11.0, "largest_move_of_the_host_A": 0.6, "segregation_energy_eV": 0.79}}], "lowest_form": {"segregation_energy_eV": {"r²SCAN": -0.4, "PBEsol": -0.52, "RPBE": -0.35}, "agreement": "The methods agree on the sign. In r²SCAN, PBEsol and RPBE the interface binds the guest. They span 0.17 eV, or 33% of the largest."}, "cohesion": {"method": "The cell is parted between its two materials by 13 Å of vacuum, with a dipole correction, and relaxed. The change in the work of separation is the guest's energy on the faces less that in its lowest form at the interface (Rice and Wang's measure), so a positive one strengthens it and a negative one embrittles it. This is ideal brittle parting, with no plasticity, and it matters only as far as the guest gathers there. r²SCAN relaxed 5 of the potential's forms on the faces. The two materials stay joined at the cell's second interface.", "lab_check": "This sort missed its lab check, of the sign of a guest's effect on adhesion. With the guest in the lowest form that counted on either face, r²SCAN (in some cases r²SCAN+rVV10) had the right sign in 12 of 13 cases where it lowers a measured adhesion, and in 6 of 11 where it raises one (3 of 11 before we found values on oxides' faces unsound, and stopped counting them). With the guest kept on the wire's face those were 9 of 13 and 9 of 11. Most of the measurements are loose, and a bare face can be far more reactive than a real one.", "doubts": ["Some of these results are doubtful; see the notes after them."], "with_the_guest_on_the_face_of_the_wire": {"form": "added, 0.8 Å beyond the outermost plane of the face of Al3Sc", "r²SCAN": {"guest_to_neighbours_A": {"Al": [1.82, 1.82], "Sc": [1.96]}, "largest_move_of_the_host_A": 0.24, "guest_Bader_charge_e": -2.2, "change_in_work_function_eV": 0.09, "segregation_energy_eV": -0.72}, "change_in_work_of_separation_eV_per_guest": {"r²SCAN": -0.32, "PBEsol": 0.02, "RPBE": -0.39}, "at_this_coverage": {"r²SCAN": {"J_m2": -0.06, "percent_of_the_clean_work": -1.4}}, "agreement": "In r²SCAN and RPBE it lowers the work of this parting, which isn't the easiest. In PBEsol the value is within 0.05 eV of zero. They span 0.41 eV, or 105% of the largest."}, "with_the_guest_on_the_face_of_the_other_material": {"form": "added, 1.2 Å beyond the outermost plane of the face of TaN", "r²SCAN": {"guest_to_neighbours_A": {"Ta": [2.02, 2.02, 2.02], "N": [2.67]}, "largest_move_of_the_host_A": 0.05, "guest_Bader_charge_e": -1.47, "change_in_work_function_eV": -0.05, "segregation_energy_eV": -2.17}, "change_in_work_of_separation_eV_per_guest": {"r²SCAN": -1.77, "PBEsol": -1.41, "RPBE": -1.81}, "at_this_coverage": {"r²SCAN": {"J_m2": -0.33, "percent_of_the_clean_work": -7.5}}, "agreement": "The methods agree on the sign. In r²SCAN, PBEsol and RPBE it lowers the work of separation of the interface. They span 0.40 eV, or 22% of the largest."}, "notes_on_the_results": {"doubts": ["In r²SCAN, on the faces, the cell without the guest is magnetic, which may be an artefact.", "The clean Al3Sc parts more easily within itself, so this isn't where the joint would break, and its own atoms may also gain by staying on the other face."]}}, "structure": {"about": "The lowest form at the interface, relaxed in r²SCAN, in Å, from the guest outwards. The interface is normal to z.", "cell": [[8.669, 5.005, 0.0], [-8.669, 5.005, 0.0], [-2.89, 1.668, 25.415]], "atoms": "N 0.00 0.00 0.00; Al 1.53 0.77 -0.94; Al -1.53 0.77 -0.94; Sc 0.00 -1.75 -1.16; Ta 0.00 1.64 1.39; Ta -1.42 -0.89 1.44; Ta 1.43 -0.89 1.44; N -1.44 0.78 2.89; N 1.44 0.78 2.89; N 0.00 -1.73 2.91; Al 0.00 -0.06 -3.46; Al 0.00 3.36 -0.91; Al -2.93 -1.74 -0.92; Al 2.93 -1.74 -0.92; Ta -2.90 1.62 1.44; Ta 2.90 1.62 1.44; Ta 0.00 -3.42 1.44; N 0.00 3.29 2.91; Al -1.40 2.42 -3.40; Al 1.40 2.42 -3.40; N -2.88 -1.73 2.89; N 2.88 -1.73 2.89; Sc -2.89 -0.08 -3.37; Sc 2.89 -0.08 -3.37; Al -4.32 0.75 -0.90; Al 4.32 0.75 -0.90; Sc 2.87 3.27 -1.13; Al -1.46 -2.59 -3.43; Al 1.47 -2.59 -3.43; Al 1.43 -4.25 -0.90; Ta -1.45 4.11 1.45; Ta 1.45 4.11 1.45; Ta 0.00 1.62 4.33; Ta -4.32 -0.89 1.44; Ta 4.32 -0.89 1.44; Ta -1.45 -0.89 4.33; Ta 1.45 -0.89 4.33; N 2.89 3.28 2.90; N -2.89 3.28 2.90; N -4.34 0.78 2.89; N 4.34 0.78 2.89; Ta -2.89 1.61 4.33; Ta 2.89 1.61 4.33; Ta 0.00 -3.39 4.33; Sc 0.00 1.61 -5.77; N -1.44 0.78 5.78; N 1.44 0.78 5.78; Al 4.33 2.42 -3.40; Al 1.45 -0.90 -5.77; Al -1.45 -0.90 -5.77; N 0.00 -1.72 5.78; Al 4.34 -2.59 -3.40; Ta -1.45 4.12 4.34; Ta 1.45 4.12 4.34; Sc 5.80 -1.73 -1.13; Ta -5.79 1.61 1.37; Ta 5.79 1.61 1.37; Ta -4.33 -0.89 4.33; Ta 4.33 -0.89 4.33; Al -2.88 1.60 -5.76; Al 2.88 1.60 -5.76; N 0.00 3.28 5.79; N -2.89 -1.73 5.78; N 2.89 -1.73 5.78; Al 0.00 -3.40 -5.77; Al -5.78 -0.06 -3.41; Al 5.78 -0.06 -3.41; Al 1.44 4.11 -5.77; N -2.89 3.28 5.79; N 2.89 3.28 5.79; Al -4.33 -0.90 -5.77; N -4.34 0.78 5.78; N 4.34 0.78 5.78; Al 4.33 -0.90 -5.77; Sc 2.90 -3.40 -5.76; Al 7.24 0.75 -0.90; Ta -5.78 1.61 4.33; Ta 5.78 1.61 4.33; Ta 0.00 1.61 7.24; Ta -1.44 -0.89 7.23; Ta 1.44 -0.89 7.23; N -7.22 0.78 2.90; N 7.22 0.78 2.90; Ta -2.89 1.61 7.23; Ta 2.89 1.61 7.23; Ta 0.00 -3.39 7.24; Al -1.45 0.77 -8.12; Al 1.45 0.77 -8.12; Sc 5.77 1.60 -5.76; Sc 0.00 -1.73 -8.15; Ta 1.45 4.11 7.24; Ta -1.44 4.11 7.24; Ta -4.33 -0.89 7.23; Ta 4.33 -0.89 7.23; Al 0.00 3.28 -8.13; Al 2.89 -1.73 -8.12; Al -2.89 -1.73 -8.12; N -1.44 0.78 8.67; N 1.44 0.78 8.67; N 0.00 -1.73 8.67; Al -4.33 0.77 -8.12; Al 4.33 0.77 -8.12; Sc 2.89 3.27 -8.14; N 0.00 3.27 8.67; Al 1.44 -4.24 -8.12; N -7.22 0.78 5.79; N 7.22 0.78 5.79; Al 7.23 -0.89 -5.77; N -2.89 -1.73 8.67; N 2.89 -1.73 8.67; Sc 8.67 -0.04 -3.38; Ta -5.78 1.61 7.24; Ta 5.78 1.61 7.24; N -2.89 3.28 8.67; N 2.89 3.28 8.67; N -4.34 0.78 8.67; N 4.34 0.78 8.67; Sc 5.78 -1.73 -8.14; Ta -1.45 -0.89 10.13; Ta 1.45 -0.89 10.13; Ta 0.00 1.61 10.18; Al 0.00 -0.08 -10.49; Ta -2.89 1.61 10.13; Ta 2.89 1.61 10.13; Ta 0.00 -3.40 10.13; Al 1.46 2.46 -10.49; Al -1.46 2.46 -10.49; Al -1.43 -2.55 -10.49; Al 1.42 -2.55 -10.49; Al 7.23 0.77 -8.12; Sc -2.89 -0.06 -10.52; Sc 2.89 -0.06 -10.52; Ta -1.44 4.12 10.13; Ta 1.44 4.12 10.13; Ta -4.33 -0.89 10.13; Ta 4.33 -0.89 10.13; N -7.22 0.78 8.67; N 7.22 0.78 8.67; Al 4.31 2.45 -10.49; Al 4.35 -2.55 -10.49; Ta -5.78 1.61 10.18; Ta 5.78 1.61 10.18; Al 5.78 -0.08 -10.49; Al -5.78 -0.08 -10.49; Al -1.50 0.74 12.45; Al 1.50 0.74 12.45; Sc 0.00 -1.73 12.65; Al -2.89 -1.66 12.45; Al 2.89 -1.66 12.45; Al 0.00 3.35 12.45; Al -4.28 0.74 12.45; Al 4.28 0.74 12.45; Sc -2.89 3.28 12.65; Sc 2.89 3.28 12.65; Sc 8.67 -0.06 -10.52; Al -1.39 5.75 12.45; Al -7.28 0.74 12.45"}, "run_times": ["relaxations with the learned potential PET-MAD, which propose the guest's sites, 3 runs (108 to 156 atoms): 170 to 230 s each on 16 vCPUs (AMD EPYC).", "r²SCAN relaxation, 19 runs (108 to 157 atoms): 79 to 1,265 s each on 8 vCPUs (AMD EPYC).", "r²SCAN single point, with a search for lower electronic states, in the DFT code, 3 runs (108 to 109 atoms): 355 to 442 s each on 8 vCPUs (AMD EPYC).", "PBEsol stresses of the perfect crystal, for its lattice, in the DFT code (4 atoms): 5 s on 16 vCPUs (AMD EPYC).", "PBEsol single point, with a search for lower electronic states, in the DFT code, 2 runs (108 to 109 atoms): 115 to 137 s each on 8 vCPUs (AMD EPYC).", "RPBE stresses of the perfect crystal, for its lattice, in the DFT code (4 atoms): 5 s on 16 vCPUs (AMD EPYC).", "RPBE single point, with a search for lower electronic states, in the DFT code, 2 runs (108 to 109 atoms): 137 to 166 s each on 8 vCPUs (AMD EPYC).", "r²SCAN single point, with a search for lower electronic states, in the DFT code (156 atoms): 977 s on 16 vCPUs (AMD EPYC).", "r²SCAN single point, with a search for lower electronic states, in the DFT code, 10 runs (156 to 157 atoms): 44 to 251 s each on one H200.", "PBEsol single point, with a search for lower electronic states, in the DFT code, 5 runs (156 to 157 atoms): 23 to 56 s each on one H200.", "PBEsol single point, with a search for lower electronic states, in the DFT code (156 atoms): 716 s on 16 vCPUs (Intel Xeon).", "RPBE single point, with a search for lower electronic states, in the DFT code, 5 runs (156 to 157 atoms): 27 to 47 s each on one H200.", "RPBE single point, with a search for lower electronic states, in the DFT code (156 atoms): 567 s on 16 vCPUs (AMD EPYC)."]}